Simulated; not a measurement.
{"material": "perovskite SrTiO₃, stress-free", "wanted": "its permittivity, soft modes and gap, as a capacitor's dielectric", "series": ["perovskite ATiO₃, stress-free: A changes", "perovskite SrMO₃, stress-free: M changes"], "method": "Plane-wave PAW DFT in VASP 6.6.1 (a patched build, r10), at 0 K and without spin, in a neutral periodic cell, Sr₄Ti₄O₁₂. It has a cutoff of 600 eV, mostly the GW potentials, a correction for Pulay stress, and 16 k-points, moved a quarter of a step off Γ. The learned potential PET-MAD searched for distortions from 34 shaken starts, and PBEsol relaxed its lowest minimum. Each functional relaxed the atoms and the lattice itself, and went on downhill wherever a vibration at Γ was unstable, alone or with a strain, whose stiffness was taken from the learned potential. So only distortions with this cell's period were tried. Force constants are by central differences: along all 57 directions in PBEsol, and along the soft and polar ones (12 in r²SCAN+rVV10 and 17 in the LDA) in the others, with PBEsol's between the rest. Optical permittivities and Born charges are by perturbation theory, which VASP doesn't have for meta-GGAs. So each permittivity that is labelled r²SCAN+rVV10 has that functional's structure and forces, but PBEsol's optical part and Born charges on that structure. For fields of 1 MV/cm, the atoms are relaxed at fixed strain under the field's forces on their zero-field Born charges, with the symmetry that the field leaves. Gaps are on a finer mesh through Γ. A hybrid's is for the r²SCAN+rVV10 structure, as PBEsol's gap there plus the hybrid's change from it on a coarse mesh. The dielectric-dependent hybrid is PBE0 with its share of exact exchange set to 1 over PBEsol's mean optical permittivity there.", "definitions": "Permittivities are relative and at fixed strain, for one domain with classical ions at 0 K, and have no part from moving walls, hopping defects or carriers. a, b and c are the conventional axes of the ideal perovskite structure, as this cell deforms them. Where it shears them, values along a, b and c are along the three perpendicular directions that lie nearest to them. A mean is a third of the trace. A numerical range is for every force constant being 0.1 eV/Å² stiffer or softer, and a permittivity is given as over a value where a direction that carries a dipole is too flat to resolve. The permittivity between two fields is the change in electric displacement over the change in field, each applied to the relaxed cell. An axis's soft mode is the lowest transverse vibration that gives at least a tenth of the ions' permittivity along it, or else the one that gives most. Where several give about a tenth, a slight change in the forces can change which that is. A negative frequency is an imaginary one. A polar distortion is one that allows a polarisation which the ions on their ideal sites wouldn't, and may be only a dopant's off-centring. Shifts are from the nearest ideal sites, less the anions' mean shift. Their polarisation has no part from the electrons, and includes that of the atoms that move around a dopant or vacancy, which isn't ferroelectricity. Space groups hold within 0.012 Å, and coordinations are Hoppe's effective ones. A cell's framework is the bonds of the cations on Ti's sites, up to 1.3 times each one's mean length. The cell counts as its phase while it keeps most of the ideal framework's bonds, gains few others, and keeps roughly its shape, so it may be tilted, distorted, or rebuilt around a dopant.", "known_errors": ["Against measurements, where the first method is judged by marks that were set beforehand. In these checks alone, a cell with any polar distortion counts as having a 1/ε of 0, since none of the measured crystals is ferroelectric.", "1/ε of titanates and KTaO₃ at room temperature, in r²SCAN+rVV10, PBEsol and the LDA: 5 values are off by a mean 46%, 61% and 32%, or with signs −43%, −61% and −12% (mark 20%). That misses. Scored again afterwards, with each polar cell's own permittivity: 5 values are off by a mean 36%, 42% and 32%, or with signs −33%, −41% and −12%.", "1/ε of rutile, titanates and BaZrO₃ under 50 K, in r²SCAN+rVV10, PBEsol and the LDA: 6 values are off by a mean 32%, 49% and 31%, or with signs −27%, −49% and −2.7% (mark 20%). That misses.", "1/ε between undoped oxides or their axes, in r²SCAN+rVV10, PBEsol and the LDA: 20 changes are off by 23%, 24% and 26% of their mean size (mark 50%); the sign is right in 20, 20 and 20 of 20 (mark 80%). That passes. Scored again afterwards, with each polar cell's own permittivity: 20 changes are off by 24%, 26% and 26% of their mean size; the sign is right in 20, 19 and 20 of 20.", "Whether a crystal, alloy or strained film is ferroelectric when cold, in r²SCAN+rVV10, PBEsol and the LDA: it's right in 17, 15 and 17 of 19 (mark 80%). That passes.", "SrTiO₃'s permittivity between ±1 MV/cm at room temperature, from a fit that is probably extrapolated, and which of two directions in rutile a field lowers more, in r²SCAN+rVV10, PBEsol and the LDA: 1 value is off by 39%, 54% and 17%, or with signs 39%, 54% and 17% (mark 30%); the sign is right in 1, 1 and 1 of 1 (mark 100%). That misses.", "Undoped oxides' soft modes at room temperature, in r²SCAN+rVV10, PBEsol and the LDA: 11 values are off by a mean 17%, 27% and 15%, or with signs −14%, −27% and −9% (mark 15%). That misses.", "Undoped oxides' lattice constants at room temperature, in r²SCAN+rVV10, PBEsol and the LDA: 12 values are off by a mean 0.2%, 0.3% and 1.2%, or with signs −0.2%, −0.3% and −1.2% (mark 0.5%). That passes.", "Undoped oxides' optical permittivity, which for the first method is PBEsol's on its structure, in r²SCAN+rVV10, PBEsol and the LDA: 7 values are off by a mean 15%, 16% and 15%, or with signs 15%, 16% and 15% (mark 10%). That misses.", "Undoped oxides' gaps, mostly optical ones, in HSE06, the dielectric-dependent hybrid, r²SCAN+rVV10, PBEsol and the LDA: 18 values are off by a mean 8%, 6%, 29%, 42% and 40%, or with signs −2.6%, 3.0%, −29%, −42% and −40% (mark 10%); 11 changes are off by 38%, 20%, 38%, 48% and 43% of their mean size (mark 50%); the sign is right in 10, 11, 10, 9 and 10 of 11 (mark 80%). That passes.", "Undoped SrTiO₃ is slightly ferroelectric here in r²SCAN+rVV10 and PBEsol, but not in the LDA, so a change that undoes this can raise its permittivity. The real crystal isn't polar even when cold, because of its ions' quantum motion, which is left out here.", "A ferroelectric cell's permittivity is that of one frozen domain. So a dopant or strain that makes it more polar can lower it here, and yet raise it at room temperature, by bringing the Curie point nearer. No such permittivity has a check against measurements.", "A finer k-mesh moved a soft mode's force constant by up to 0.1 eV/Å² in rutile, anatase and SrTiO₃, which is about 3% of a permittivity of 100, and 30% of one of 1,000. Equivalent axes can differ by as much. Four cases were repeated whole on finer meshes, which moved their gaps by under 1%.", "In the first 63 repeats in Quantum ESPRESSO, with other potentials, PBEsol's 1/ε differed by a median 3%. Soft crystals differed more: KTaO₃'s permittivity was about 330 here and 2,500 there, and BaO's 109 and 75.", "The learned potential slightly favours polar forms. Of the first 135 cells that were searched again from another seed, two ended lower, by 1 and 4 meV per formula unit. "], "doubts": ["Some of these results are doubtful; see the notes after them."], "static_permittivity_along_a_b_c": {"r²SCAN+rVV10": [750, 750, 453], "PBEsol": [319, 319, 319], "LDA": [730, 730, 500]}, "mean_static_permittivity": {"r²SCAN+rVV10": 650, "PBEsol": 319, "LDA": 650}, "principal_static_permittivities": {"r²SCAN+rVV10": [337, 580, 1040], "PBEsol": [157, 400, 400], "LDA": [500, 730, 730]}, "optical_permittivity_along_a_b_c": {"PBEsol on the r²SCAN+rVV10 structure": [6.26, 6.26, 6.24], "PBEsol": [6.16, 6.16, 6.16], "LDA": [6.33, 6.33, 6.37]}, "along c (the most polarisable axis in PBEsol)": {"static_permittivity's_numerical_range": {"r²SCAN+rVV10": [381, 560], "PBEsol": [217, "no upper bound"], "LDA": [428, 610]}, "permittivity_between_fields_of_±1_MV_per_cm": {"r²SCAN+rVV10": 239, "PBEsol": 267, "LDA": 195}, "polarisation_gained_in_each_field_uC_per_cm2": {"r²SCAN+rVV10": [29.14, 12.93], "PBEsol": [36.39, 10.73], "LDA": [17.18, 17.18]}, "energy_stored_in_each_field_J_per_cm3": {"r²SCAN+rVV10": [5.0, 4.84], "PBEsol": [5.44, 4.3], "LDA": [5.92, 5.92]}}, "soft_mode_along_a_b_c_per_cm": {"r²SCAN+rVV10": [18, 18, 70], "PBEsol": [24, 24, 24], "LDA": [60, 60, 74]}, "its_share_of_the_ions'_permittivity": {"r²SCAN+rVV10": [0.42, 0.42, 0.73], "PBEsol": [0.39, 0.39, 0.39], "LDA": [0.99, 0.99, 1.0]}, "the_cell's_lowest_and_highest_optical_vibration_per_cm": {"PBEsol": [23, 822]}, "gap_eV": {"r²SCAN+rVV10": 2.38, "PBEsol": 2.12, "LDA": 1.98, "HSE06": 3.49, "dielectric-dependent hybrid": 3.42}, "dielectric-dependent_hybrid's_share_of_exact_exchange": 0.16, "space_group": {"r²SCAN+rVV10": "Cc, with a polar distortion", "PBEsol": "R3c, with a polar distortion", "LDA": "I4/mcm"}, "a_b_c_A": {"r²SCAN+rVV10": [3.899, 3.899, 3.894], "PBEsol": [3.892, 3.892, 3.894], "LDA": [3.844, 3.844, 3.874]}, "angles_deg": {"r²SCAN+rVV10": [90.0, 90.0, 89.9], "PBEsol": [89.9, 90.1, 89.9], "LDA": [90.0, 90.0, 90.0]}, "volume_per_formula_unit_A3": {"r²SCAN+rVV10": 59.2, "PBEsol": 58.99, "LDA": 57.23}, "mean_polar_shift_of_Ti_along_a_b_c_A": {"r²SCAN+rVV10": [-0.033, 0.033, -0.034], "PBEsol": [-0.05, 0.05, -0.052], "LDA": [0.0, 0.0, 0.0]}, "polarisation_of_the_ions'_shifts_by_formal_charges_uC_per_cm2": {"r²SCAN+rVV10": 8.6, "PBEsol": 13.5, "LDA": 0.0}, "mean_angle_at_the_anions_that_join_octahedra_deg": {"r²SCAN+rVV10": 173.2, "PBEsol": 170.4, "LDA": 171.8}, "what_explains_them_in_r²SCAN+rVV10": {"by_element": {"Sr": {"mean_bond_A": 2.743, "shortest_bond_A": 2.633, "coordination": 11.7, "largest_shift_A": 0.04, "mean_PBEsol_born_charge_along_a_b_c_e": [2.55, 2.55, 2.54]}, "Ti": {"mean_bond_A": 1.949, "shortest_bond_A": 1.918, "coordination": 5.9, "largest_shift_A": 0.06, "mean_PBEsol_born_charge_along_a_b_c_e": [7.17, 7.17, 7.16]}, "O": {"largest_shift_A": 0.13, "mean_PBEsol_born_charge_along_a_b_c_e": [-3.24, -3.24, -3.23]}}, "framework's_bonds": {"ideal": 24, "lost": 0, "new": 0}, "valence_edge": {"over_the_mean_potential_at_the_oxygen_cores_eV": 122.19, "elements'_shares": {"O": 0.98}}, "conduction_edge": {"over_the_mean_potential_at_the_oxygen_cores_eV": 124.57, "elements'_shares": {"Ti": 0.93}}}, "second_code": {"method": "PBEsol in Quantum ESPRESSO 7.5, with PseudoDojo's norm-conserving potentials at 100 Ry, on VASP's PBEsol structure and k-points. It has its own optical permittivity, Born charges and forces, with the ions free only along VASP's responses to fields. A negative inverse means that this structure is unstable there.", "1000_over_each_principal_static_permittivity": {"VASP": [2.5, 2.5, 6.3]}, "mean_optical_permittivity": {"VASP": 6.16}, "its_pressure_less_VASP's_GPa": -0.5}, "wholly_in_r²SCAN+rVV10": {"method": "The same structure and force constants, with r²SCAN+rVV10's own optical permittivity and Born charges, from finite fields on a k-mesh of their own. In tests in PBEsol, such meshes made the optical permittivity 2 to 3% too low.", "static_permittivity_along_a_b_c": [720, 720, 435], "optical_permittivity_along_a_b_c": [5.55, 5.55, 5.52]}, "r²SCAN+rVV10_structure": {"cell_A": [[3.901, 3.901, 0.0], [3.897, -3.897, -0.001], [0.001, -0.001, -7.789]], "fractional_positions": {"Sr": "0.0002 0.9965 0.5018; 0.9998 0.9965 0.0018; 0.4998 0.4965 0.5018; 0.5002 0.4965 0.0018", "Ti": "0.0002 0.4945 0.7528; 0.9998 0.4945 0.2528; 0.4998 0.9945 0.7528; 0.5002 0.9945 0.2528", "O": "0.9769 0.5030 0.4985; 0.0231 0.5030 0.9985; 0.2453 0.2483 0.7369; 0.5231 0.0030 0.4985; 0.2546 0.2577 0.2601; 0.4769 0.0030 0.9985; 0.2547 0.7483 0.7369; 0.2454 0.7577 0.2601; 0.7454 0.2577 0.7601; 0.7546 0.7577 0.7601; 0.7547 0.2483 0.2369; 0.7453 0.7483 0.2369"}}, "notes_on_the_results": {"doubts": ["In PBEsol a vibration that carries a dipole is so soft that the static permittivity along c (the most polarisable axis in PBEsol) is uncertain by more than 20%.", "The cell has a polar distortion in r²SCAN+rVV10 and PBEsol but not in the LDA, so their static permittivities lie on opposite sides of a polar instability.", "In r²SCAN+rVV10 and PBEsol a field of 1 MV/cm seems to switch the cell to another polarisation or form, which may even lie slightly lower, so the permittivity between the fields includes that jump, and may not be reversible.", "In r²SCAN+rVV10 and PBEsol the cell is polar, so its permittivity may be a frozen ferroelectric's, and far from that at room temperature.", "In r²SCAN+rVV10 and PBEsol a vibration is so flat that the space group, and the directions of any tilts or polarisation, aren't settled."]}, "run_times": ["a search with the learned potential PET-MAD, 4 runs (10 to 20 atoms): 32 to 157 s each on 16 vCPUs (AMD EPYC).", "PBEsol permittivity and Born charges by perturbation theory in Quantum ESPRESSO (20 atoms): 1,287 s on 16 vCPUs (AMD EPYC).", "PBEsol forces on displaced atoms in Quantum ESPRESSO, 3 runs (20 atoms): 354 to 402 s each on 16 vCPUs (AMD EPYC)."]}